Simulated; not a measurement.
{"series": "Core levels after adsorption of Hf(NMe2)4 on the bare (110) faces of zinc-blende semiconductors", "what_changes": "the compound", "about": "These values are gathered from the members' own records, and the series may have further members that aren't given here. A pair of members is compared in the methods that have both. The methods disagree on it if two put it in opposite orders, each by more than any stated margin, and it's otherwise too close to tell if one is within that margin. Signs are counted likewise. A percentage is null where the mean size is within the margin. Agreement between methods doesn't show that they're right.", "quantities": [{"quantity": "Hf 4f7/2 binding energy from the clean face's vacuum level, in eV", "methods_and_checks": ["Plane-wave PAW DFT in VASP 6.6.1, as the difference of total energies with and without a core hole, corrected on a surface for the hole's periodic images. Each functional takes the same structure, which r²SCAN+rVV10 in our DFT code relaxed, mostly from a learned potential's proposal. Each element's binding energies are tied to one measured line, so the functionals' agreement on their size shows little, and it's their changes between members that test them. The runs have a frozen core, and on our test molecules r²SCAN's 2p shifts of Al, Si, P and S were on average 6 to 7% larger than all-electron PySCF's, by up to 0.6 eV, and some metals' were off by as large a share or more. A small shift whose initial- and final-state parts nearly cancel can be off by a larger one. A member with unlike atoms of an element gives the sort that its note names. Unless the quantity names an element, that atom can be of another element from one member to the next, as the one that binds comes first. Outside metals each face has its own zero, its vacuum level, so a change of binding energy between faces includes that of their potentials, and spectra wouldn't show it as it stands. Members can differ in their site and coverage, and their own records have the known errors."], "members": [{"member": "bare GaAs(110)", "note": "4f7/2 of Hf in Hf(NMe2)4, bonded to 4 N, and to As of the surface; its sort is unchecked against measurements", "r²SCAN": 20.97, "HSE06": 20.95, "PBEsol": 20.59}, {"member": "bare InP(110)", "note": "4f7/2 of Hf in Hf(NMe2)4, bonded to 4 N, and to P of the surface; its sort is unchecked against measurements", "r²SCAN": 20.78, "HSE06": 20.75, "PBEsol": 20.45}], "agreement": {"margin": 0.1, "all methods": {"on_each_member's_sign": {"agree": 2, "disagree": 0}, "on_each_pair's_order": {"agree": 1, "disagree": 0}}, "HSE06 against r²SCAN": {"on_each_member's_sign": {"agree": 2, "disagree": 0}, "on_each_pair's_order": {"agree": 1, "disagree": 0}, "mean_difference": -0.025, "mean_absolute_difference_as_percent_of_the_mean_size": 0.1, "mean_absolute_difference_in_changes_between_members_as_percent_of_their_mean_size": 5.3}, "PBEsol against r²SCAN": {"on_each_member's_sign": {"agree": 2, "disagree": 0}, "on_each_pair's_order": {"agree": 1, "disagree": 0}, "mean_difference": -0.355, "mean_absolute_difference_as_percent_of_the_mean_size": 1.7, "mean_absolute_difference_in_changes_between_members_as_percent_of_their_mean_size": 26.3}}}, {"quantity": "shift from free Hf(NMe2)4's Hf bonded to 4 N, in eV", "methods_and_checks": ["Plane-wave PAW DFT in VASP 6.6.1, as the difference of total energies with and without a core hole, corrected on a surface for the hole's periodic images. Each functional takes the same structure, which r²SCAN+rVV10 in our DFT code relaxed, mostly from a learned potential's proposal. Each element's binding energies are tied to one measured line, so the functionals' agreement on their size shows little, and it's their changes between members that test them. The runs have a frozen core, and on our test molecules r²SCAN's 2p shifts of Al, Si, P and S were on average 6 to 7% larger than all-electron PySCF's, by up to 0.6 eV, and some metals' were off by as large a share or more. A small shift whose initial- and final-state parts nearly cancel can be off by a larger one. A member with unlike atoms of an element gives the sort that its note names. Unless the quantity names an element, that atom can be of another element from one member to the next, as the one that binds comes first. Outside metals each face has its own zero, its vacuum level, so a change of binding energy between faces includes that of their potentials, and spectra wouldn't show it as it stands. Members can differ in their site and coverage, and their own records have the known errors."], "members": [{"member": "bare GaAs(110)", "note": "4f7/2 of Hf in Hf(NMe2)4, bonded to 4 N, and to As of the surface; counted from free Hf(NMe2)4's Hf bonded to 4 N; its sort is unchecked against measurements", "r²SCAN": 0.77, "HSE06": 0.76, "PBEsol": 0.67}, {"member": "bare InP(110)", "note": "4f7/2 of Hf in Hf(NMe2)4, bonded to 4 N, and to P of the surface; counted from free Hf(NMe2)4's Hf bonded to 4 N; its sort is unchecked against measurements", "r²SCAN": 0.59, "HSE06": 0.56, "PBEsol": 0.53}], "agreement": {"margin": 0.1, "all methods": {"on_each_member's_sign": {"agree": 2, "disagree": 0}, "on_each_pair's_order": {"agree": 1, "disagree": 0}}, "HSE06 against r²SCAN": {"on_each_member's_sign": {"agree": 2, "disagree": 0}, "on_each_pair's_order": {"agree": 1, "disagree": 0}, "mean_difference": -0.02, "mean_absolute_difference_as_percent_of_the_mean_size": 2.9, "mean_absolute_difference_in_changes_between_members_as_percent_of_their_mean_size": 11.1}, "PBEsol against r²SCAN": {"on_each_member's_sign": {"agree": 2, "disagree": 0}, "on_each_pair's_order": {"agree": 1, "disagree": 0}, "mean_difference": -0.08, "mean_absolute_difference_as_percent_of_the_mean_size": 11.8, "mean_absolute_difference_in_changes_between_members_as_percent_of_their_mean_size": 22.2}}}, {"quantity": "N 1s binding energy from the clean face's vacuum level, in eV", "methods_and_checks": ["Plane-wave PAW DFT in VASP 6.6.1, as the difference of total energies with and without a core hole, corrected on a surface for the hole's periodic images. Each functional takes the same structure, which r²SCAN+rVV10 in our DFT code relaxed, mostly from a learned potential's proposal. Each element's binding energies are tied to one measured line, so the functionals' agreement on their size shows little, and it's their changes between members that test them. The runs have a frozen core, and on our test molecules r²SCAN's 2p shifts of Al, Si, P and S were on average 6 to 7% larger than all-electron PySCF's, by up to 0.6 eV, and some metals' were off by as large a share or more. A small shift whose initial- and final-state parts nearly cancel can be off by a larger one. A member with unlike atoms of an element gives the sort that its note names. Unless the quantity names an element, that atom can be of another element from one member to the next, as the one that binds comes first. Outside metals each face has its own zero, its vacuum level, so a change of binding energy between faces includes that of their potentials, and spectra wouldn't show it as it stands. Members can differ in their site and coverage, and their own records have the known errors."], "members": [{"member": "bare GaAs(110)", "note": "1s of N in Hf(NMe2)4, bonded to 2 C and Hf, and to Ga of the surface; its sort is unchecked against measurements", "r²SCAN": 403.73, "HSE06": 403.78, "PBEsol": 403.84}, {"member": "bare InP(110)", "note": "1s of N in Hf(NMe2)4, bonded to 2 C and Hf, and to In of the surface; its sort is unchecked against measurements", "r²SCAN": 403.37, "HSE06": 403.41, "PBEsol": 403.51}], "agreement": {"margin": 0.1, "all methods": {"on_each_member's_sign": {"agree": 2, "disagree": 0}, "on_each_pair's_order": {"agree": 1, "disagree": 0}}, "HSE06 against r²SCAN": {"on_each_member's_sign": {"agree": 2, "disagree": 0}, "on_each_pair's_order": {"agree": 1, "disagree": 0}, "mean_difference": 0.045, "mean_absolute_difference_as_percent_of_the_mean_size": 0.0, "mean_absolute_difference_in_changes_between_members_as_percent_of_their_mean_size": 2.8}, "PBEsol against r²SCAN": {"on_each_member's_sign": {"agree": 2, "disagree": 0}, "on_each_pair's_order": {"agree": 1, "disagree": 0}, "mean_difference": 0.125, "mean_absolute_difference_as_percent_of_the_mean_size": 0.0, "mean_absolute_difference_in_changes_between_members_as_percent_of_their_mean_size": 8.3}}}, {"quantity": "shift from free Hf(NMe2)4's N bonded to 2 C and Hf, in eV", "methods_and_checks": ["Plane-wave PAW DFT in VASP 6.6.1, as the difference of total energies with and without a core hole, corrected on a surface for the hole's periodic images. Each functional takes the same structure, which r²SCAN+rVV10 in our DFT code relaxed, mostly from a learned potential's proposal. Each element's binding energies are tied to one measured line, so the functionals' agreement on their size shows little, and it's their changes between members that test them. The runs have a frozen core, and on our test molecules r²SCAN's 2p shifts of Al, Si, P and S were on average 6 to 7% larger than all-electron PySCF's, by up to 0.6 eV, and some metals' were off by as large a share or more. A small shift whose initial- and final-state parts nearly cancel can be off by a larger one. A member with unlike atoms of an element gives the sort that its note names. Unless the quantity names an element, that atom can be of another element from one member to the next, as the one that binds comes first. Outside metals each face has its own zero, its vacuum level, so a change of binding energy between faces includes that of their potentials, and spectra wouldn't show it as it stands. Members can differ in their site and coverage, and their own records have the known errors."], "members": [{"member": "bare GaAs(110)", "note": "1s of N in Hf(NMe2)4, bonded to 2 C and Hf, and to Ga of the surface; counted from free Hf(NMe2)4's N bonded to 2 C and Hf; its sort is unchecked against measurements", "r²SCAN": 0.77, "HSE06": 0.78, "PBEsol": 0.71}, {"member": "bare InP(110)", "note": "1s of N in Hf(NMe2)4, bonded to 2 C and Hf, and to In of the surface; counted from free Hf(NMe2)4's N bonded to 2 C and Hf; its sort is unchecked against measurements", "r²SCAN": 0.41, "HSE06": 0.41, "PBEsol": 0.38}], "agreement": {"margin": 0.1, "all methods": {"on_each_member's_sign": {"agree": 2, "disagree": 0}, "on_each_pair's_order": {"agree": 1, "disagree": 0}}, "HSE06 against r²SCAN": {"on_each_member's_sign": {"agree": 2, "disagree": 0}, "on_each_pair's_order": {"agree": 1, "disagree": 0}, "mean_difference": 0.005, "mean_absolute_difference_as_percent_of_the_mean_size": 0.8, "mean_absolute_difference_in_changes_between_members_as_percent_of_their_mean_size": 2.8}, "PBEsol against r²SCAN": {"on_each_member's_sign": {"agree": 2, "disagree": 0}, "on_each_pair's_order": {"agree": 1, "disagree": 0}, "mean_difference": -0.045, "mean_absolute_difference_as_percent_of_the_mean_size": 7.6, "mean_absolute_difference_in_changes_between_members_as_percent_of_their_mean_size": 8.3}}}, {"quantity": "C 1s binding energy from the clean face's vacuum level, in eV", "methods_and_checks": ["Plane-wave PAW DFT in VASP 6.6.1, as the difference of total energies with and without a core hole, corrected on a surface for the hole's periodic images. Each functional takes the same structure, which r²SCAN+rVV10 in our DFT code relaxed, mostly from a learned potential's proposal. Each element's binding energies are tied to one measured line, so the functionals' agreement on their size shows little, and it's their changes between members that test them. The runs have a frozen core, and on our test molecules r²SCAN's 2p shifts of Al, Si, P and S were on average 6 to 7% larger than all-electron PySCF's, by up to 0.6 eV, and some metals' were off by as large a share or more. A small shift whose initial- and final-state parts nearly cancel can be off by a larger one. A member with unlike atoms of an element gives the sort that its note names. Unless the quantity names an element, that atom can be of another element from one member to the next, as the one that binds comes first. Outside metals each face has its own zero, its vacuum level, so a change of binding energy between faces includes that of their potentials, and spectra wouldn't show it as it stands. Members can differ in their site and coverage, and their own records have the known errors."], "members": [{"member": "bare GaAs(110)", "note": "1s of C in Hf(NMe2)4, bonded to 3 H and N; its sort is unchecked against measurements", "r²SCAN": 290.77, "HSE06": 290.76, "PBEsol": 290.68}, {"member": "bare InP(110)", "note": "1s of C in Hf(NMe2)4, bonded to 3 H and N; its sort is unchecked against measurements", "r²SCAN": 290.4, "HSE06": 290.39, "PBEsol": 290.33}], "agreement": {"margin": 0.1, "all methods": {"on_each_member's_sign": {"agree": 2, "disagree": 0}, "on_each_pair's_order": {"agree": 1, "disagree": 0}}, "HSE06 against r²SCAN": {"on_each_member's_sign": {"agree": 2, "disagree": 0}, "on_each_pair's_order": {"agree": 1, "disagree": 0}, "mean_difference": -0.01, "mean_absolute_difference_as_percent_of_the_mean_size": 0.0, "mean_absolute_difference_in_changes_between_members_as_percent_of_their_mean_size": 0.0}, "PBEsol against r²SCAN": {"on_each_member's_sign": {"agree": 2, "disagree": 0}, "on_each_pair's_order": {"agree": 1, "disagree": 0}, "mean_difference": -0.08, "mean_absolute_difference_as_percent_of_the_mean_size": 0.0, "mean_absolute_difference_in_changes_between_members_as_percent_of_their_mean_size": 5.4}}}, {"quantity": "shift from free Hf(NMe2)4's C bonded to 3 H and N, in eV", "methods_and_checks": ["Plane-wave PAW DFT in VASP 6.6.1, as the difference of total energies with and without a core hole, corrected on a surface for the hole's periodic images. Each functional takes the same structure, which r²SCAN+rVV10 in our DFT code relaxed, mostly from a learned potential's proposal. Each element's binding energies are tied to one measured line, so the functionals' agreement on their size shows little, and it's their changes between members that test them. The runs have a frozen core, and on our test molecules r²SCAN's 2p shifts of Al, Si, P and S were on average 6 to 7% larger than all-electron PySCF's, by up to 0.6 eV, and some metals' were off by as large a share or more. A small shift whose initial- and final-state parts nearly cancel can be off by a larger one. A member with unlike atoms of an element gives the sort that its note names. Unless the quantity names an element, that atom can be of another element from one member to the next, as the one that binds comes first. Outside metals each face has its own zero, its vacuum level, so a change of binding energy between faces includes that of their potentials, and spectra wouldn't show it as it stands. Members can differ in their site and coverage, and their own records have the known errors."], "members": [{"member": "bare GaAs(110)", "note": "1s of C in Hf(NMe2)4, bonded to 3 H and N; counted from free Hf(NMe2)4's C bonded to 3 H and N (the mean of 8 such atoms, at 290.92 eV in r²SCAN, which lie from 290.85 to 290.98); its sort is unchecked against measurements", "r²SCAN": -0.15, "HSE06": -0.18, "PBEsol": -0.21}, {"member": "bare InP(110)", "note": "1s of C in Hf(NMe2)4, bonded to 3 H and N; counted from free Hf(NMe2)4's C bonded to 3 H and N (the mean of 8 such atoms, at 290.92 eV in r²SCAN, which lie from 290.85 to 290.98); its sort is unchecked against measurements", "r²SCAN": -0.51, "HSE06": -0.55, "PBEsol": -0.56}], "agreement": {"margin": 0.1, "all methods": {"on_each_member's_sign": {"agree": 2, "disagree": 0}, "on_each_pair's_order": {"agree": 1, "disagree": 0}}, "HSE06 against r²SCAN": {"on_each_member's_sign": {"agree": 2, "disagree": 0}, "on_each_pair's_order": {"agree": 1, "disagree": 0}, "mean_difference": -0.035, "mean_absolute_difference_as_percent_of_the_mean_size": 10.6, "mean_absolute_difference_in_changes_between_members_as_percent_of_their_mean_size": 2.8}, "PBEsol against r²SCAN": {"on_each_member's_sign": {"agree": 2, "disagree": 0}, "on_each_pair's_order": {"agree": 1, "disagree": 0}, "mean_difference": -0.055, "mean_absolute_difference_as_percent_of_the_mean_size": 16.7, "mean_absolute_difference_in_changes_between_members_as_percent_of_their_mean_size": 2.8}}}, {"quantity": "shift from the substrate's own line, of a surface atom that the species has changed, in eV", "methods_and_checks": ["Plane-wave PAW DFT in VASP 6.6.1, as the difference of total energies with and without a core hole, corrected on a surface for the hole's periodic images. Each functional takes the same structure, which r²SCAN+rVV10 in our DFT code relaxed, mostly from a learned potential's proposal. Each element's binding energies are tied to one measured line, so the functionals' agreement on their size shows little, and it's their changes between members that test them. The runs have a frozen core, and on our test molecules r²SCAN's 2p shifts of Al, Si, P and S were on average 6 to 7% larger than all-electron PySCF's, by up to 0.6 eV, and some metals' were off by as large a share or more. A small shift whose initial- and final-state parts nearly cancel can be off by a larger one. A member with unlike atoms of an element gives the sort that its note names. Unless the quantity names an element, that atom can be of another element from one member to the next, as the one that binds comes first. Outside metals each face has its own zero, its vacuum level, so a change of binding energy between faces includes that of their potentials, and spectra wouldn't show it as it stands. Members can differ in their site and coverage, and their own records have the known errors."], "members": [{"member": "bare GaAs(110)", "note": "2p3/2 of surface Ga bonded to 3 As, and to N of the species; its sort is unchecked against measurements", "r²SCAN": 0.01, "HSE06": 0.03, "PBEsol": -0.01}, {"member": "bare InP(110)", "note": "3d5/2 of surface In bonded to 3 P, and to N of the species; its sort is unchecked against measurements", "r²SCAN": -0.07, "HSE06": -0.05, "PBEsol": -0.08}], "agreement": {"margin": 0.1, "all methods": {"on_each_member's_sign": {"agree": 0, "disagree": 0, "too_close_to_tell": 2}, "on_each_pair's_order": {"agree": 0, "disagree": 0, "too_close_to_tell": 1}}, "HSE06 against r²SCAN": {"on_each_member's_sign": {"agree": 0, "disagree": 0, "too_close_to_tell": 2}, "on_each_pair's_order": {"agree": 0, "disagree": 0, "too_close_to_tell": 1}, "mean_difference": 0.02, "mean_absolute_difference_as_percent_of_the_mean_size": null, "mean_absolute_difference_in_changes_between_members_as_percent_of_their_mean_size": null}, "PBEsol against r²SCAN": {"on_each_member's_sign": {"agree": 0, "disagree": 0, "too_close_to_tell": 2}, "on_each_pair's_order": {"agree": 0, "disagree": 0, "too_close_to_tell": 1}, "mean_difference": -0.015, "mean_absolute_difference_as_percent_of_the_mean_size": null, "mean_absolute_difference_in_changes_between_members_as_percent_of_their_mean_size": null}}}]}